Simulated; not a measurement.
{"formula": "Y6Co2Te", "space_group": "Immm", "property": "orbital make-up of the electronic states", "method": {"name": "r²SCAN, with Löwdin's projections of the states", "program": "our DFT code", "known_error": "In our tests on 61 crystals, our DFT code and VASP agreed within 0.05 eV on a centre and 1 point on a share nine times in ten, but another choice of orbitals often changes a share by 10 to 60% of itself, and typically moves a centre by 0.1 eV, or by 0.3 for an early metal's d and 0.7 for a metal's p."}, "notes": ["Our DFT code projects the states on free atoms' orbitals, made orthogonal by Löwdin's method, and our own script averages over energy, so counts and shares are approximate.", "A shell's centre is the mean energy of the middle 80% of its filled states, over all its element's atoms, and its marks are the means around their 10% and 90% points. Its count includes its share of the bonds, so a formally empty shell has one too.", "Energies are from the Fermi level, and states are counted down to −12 eV, or −17 for Y 4d, Te 5s and Te 5p. A shell may have gaps between its marks, so its centre is a mean and needn't be a level. Weight in a distant band can pull a mark far out, and the centre too.", "Densities of states are of both spins, and are converged to about 5%, except beside narrow peaks and in dips. Those at the Fermi level are averaged over about 0.1 eV, so beside a steep edge they take in its tail.", "The rest of the states lies in shells that aren't named, such as most elements' outer s, or in no orbital, as between the atoms. Most metals' empty p shells aren't projected on, so their neighbours' counts and shares take in part of that weight.", "The d shell of Y is wide enough to take in part of the neighbours' states, so its weight in the filled states and at the Fermi level can be too high.", "These states are calculated without spin–orbit coupling, which would split Te 5p.", "The remaining notes are on the crystal's structure and ground state.", "r²SCAN can give a metal moments that are too large, or that the real one lacks, and can choose the wrong order."], "values": {"filled_shells": {"Y 4d": {"electrons_per_atom": 2.1, "centre_eV": -1.56, "lower_mark_eV": -4.1, "upper_mark_eV": -0.3}, "Co 3d": {"electrons_per_atom": 7.9, "centre_eV": -1.88, "lower_mark_eV": -2.9, "upper_mark_eV": -0.8}, "Te 5s": {"electrons_per_atom": 1.7, "centre_eV": -12.77, "lower_mark_eV": -13.0, "upper_mark_eV": -11.1}, "Te 5p": {"electrons_per_atom": 4.4, "centre_eV": -4.68, "lower_mark_eV": -5.4, "upper_mark_eV": -2.8}}, "states_at_the_fermi_level_per_eV_per_atom": 0.55, "mean_states_per_eV_per_atom_in_ranges_from_the_fermi_level": {"−1.5 to 0 eV": 1.01, "−0.3 to 0 eV": 0.73, "0 to 0.3 eV": 0.71, "0 to 1.5 eV": 1.24}, "shares_at_the_fermi_level_percent": {"Y 4d": 64, "Co 3d": 15, "Te 5p": 1, "Te 5s": 1, "the rest": 19}, "states_at_the_fermi_level_per_eV_per_atom_of_its_element": {"Y 4d": 0.52, "Co 3d": 0.37, "Te 5s": 0.027, "Te 5p": 0.069}}, "structure": {"cell": {"a": 9.448, "b": 9.712, "c": 10.186}, "sites": [["Y", "8l", 0, 0.2975, 0.2326], ["Y", "8m", 0.1783, 0, 0.1732], ["Y", "8n", 0.2855, 0.3192, 0], ["Co", "4g", 0, 0.1619, 0], ["Co", "4i", 0, 0, 0.391], ["Te", "2b", 0, 0.5, 0.5], ["Te", "2d", 0.5, 0, 0.5]], "relaxed_in": "r²SCAN", "starting_structure": "a calculated one from the Alexandria database"}, "ground_state": {"method": "r²SCAN", "program": "our DFT code", "energy_above_hull_meV_per_atom": 98, "magnetic_order": "ferrimagnetic"}, "notes_on_the_results": {"notes": ["Within 1.5 eV of the Fermi level the density of states, per eV and atom and averaged over about 0.1 eV, is highest (1.68) at +0.90 eV. Within 1.5 eV of the Fermi level it is lowest (0.55) at the Fermi level."]}, "run_times": {"this_property": ["Our DFT code, r²SCAN single point with density of states (18 atoms, 6×6×6 k-mesh, 10×10×10 k-mesh for the density of states, spin-polarised): 7.1 min on 16 vCPUs (Intel Xeon)."]}}